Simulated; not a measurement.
{"formula": "RbPbNbS4", "space_group": "P2_1/m", "property": "relaxed structure and formation energy", "method": {"name": "r²SCAN+rVV10", "program": "dft"}, "notes": ["A learned potential took the relaxation's first steps, and DFT finished it. No distortion of lower symmetry was looked for, except any that an order of spins or orbitals brings, so the crystal may be unstable against one.", "The values with spin–orbit coupling rest on a further run, with no atom moved. All the others leave it out. In our tests on four compounds of Pb, formation energies lay 0.12 eV per atom below measured enthalpies on average without the coupling, and 0.03 below with it.", "The hull is built from a list of measured and predicted phases of these elements, in the same method. Most of those were relaxed by a learned potential and then loosely by DFT, which in a few left the potential's cell as it was.", "In our tests the cohesive energies of 22 transition metals missed by 0.4 eV per atom on average, and a compound carries its elements' errors in proportion.", "Without spin–orbit coupling, which lowers free atoms of Tl, Pb, Bi and Po, the cohesive energy is too high.", "A label such as S1 counts that element's sites, in the structure's order.", "The formation energy is relative to bcc Rb, fcc Pb, bcc Nb and orthorhombic S₈.", "Our list of phases has no other structure of this formula, so none was compared.", "The gap in r²SCAN+rVV10 is typically 20 to 30% too narrow, by our tests.", "With spin–orbit coupling a gap in r²SCAN+rVV10 is usually too narrow, so it needn't be nearer the real one than the gap without."], "structure": {"cell": {"a": 6.954, "b": 6.946, "c": 8.856, "beta": 107.42}, "sites": [["Rb", "2e", 0.2289, 0.25, 0.4363], ["Pb", "2e", 0.2588, 0.25, 0.9449], ["Nb", "2e", 0.7134, 0.25, 0.8177], ["S", "2e", 0.9086, 0.25, 0.6522], ["S", "2e", 0.9162, 0.25, 0.0719], ["S", "4f", 0.4999, 0.0064, 0.2225]], "relaxed_in": "r²SCAN+rVV10", "before_relaxation": {"source": "a calculated one from the Alexandria database", "space_group": "P2_1/m", "cell": {"a": 7.08, "b": 7.167, "c": 9.052, "beta": 106.8}, "sites": [["Rb", "2e", 0.2333, 0.25, 0.4371], ["Pb", "2e", 0.265, 0.25, 0.9474], ["Nb", "2e", 0.7254, 0.25, 0.8246], ["S", "2e", 0.9189, 0.25, 0.6609], ["S", "2e", 0.9269, 0.25, 0.0717], ["S", "4f", 0.4853, 0.0014, 0.2134]]}}, "values": {"formation_energy_eV_per_atom": -1.096, "energy_above_hull_meV_per_atom": 24, "cohesive_energy_eV_per_atom": 4.38, "band_gap_eV": 2.39, "gap_is_direct": false, "least_direct_gap_eV": 2.56, "density_g_per_cm3": 4.18, "volume_Å3_per_atom": 29.15, "magnetic_order": "none", "formation_energy_with_spin_orbit_eV_per_atom": -1.058, "band_gap_with_spin_orbit_eV": 2.24, "least_direct_gap_with_spin_orbit_eV": 2.4, "dimensions_of_bonding": 3, "is_polar": false, "nearest_neighbours_Å": {"Nb–S": 2.27, "Pb–S": 2.92, "Rb–S": 3.31}, "neighbours": {"Rb": "8 S at 3.31 to 3.62 Å", "Pb": "6 S at 2.92 to 3.11 Å [distorted PbS₆ trigonal prism; 2 more S at 3.67 Å]", "Nb": "4 S (1 at 2.27 and 3 at 2.28 Å) [NbS₄ tetrahedron, angles 103 to 113°]", "S1": "1 Nb at 2.28 Å, 1 Pb at 2.98 Å (Nb–S–Pb 86°) and 3 Rb (1 at 3.34 and 2 at 3.62 Å)", "S2": "1 Nb at 2.27 Å, 1 Pb at 2.92 Å (Nb–S–Pb 87°) and 1 Rb at 3.31 Å", "S3": "1 Nb at 2.28 Å, 2 Pb at 3.04 and 3.11 Å and 2 Rb at 3.48 and 3.53 Å"}, "shortest_distances_of_other_pairs_Å": {"Pb–Nb": 3.62, "Rb–Nb": 3.99}, "lowest_mixture_of_other_formulas": [{"formula": "RbNb2S4", "space_group": "Pbcm", "share_of_atoms": 0.333, "formation_energy_eV_per_atom": -1.457, "structure_is_by_analogy": true}, {"formula": "PbS", "space_group": "Fm-3m", "share_of_atoms": 0.286, "formation_energy_eV_per_atom": -0.671, "structure_is_from": "the Materials Project"}, {"formula": "Rb3Nb2S11", "space_group": "P2_1/c", "share_of_atoms": 0.254, "formation_energy_eV_per_atom": -1.007, "structure_is_from": "the Materials Project"}, {"formula": "Rb3NbS4", "space_group": "Pnma", "share_of_atoms": 0.127, "formation_energy_eV_per_atom": -1.472, "structure_is_from": "the Materials Project"}], "energy_above_that_mixture_meV_per_atom": 24}, "notes_on_the_results": {"notes": ["Through its 6 S, Pb shares edges with 2 Pb and 2 Nb, and corners with 2 Nb. Through its 4 S, Nb shares edges with 2 Pb, and corners with 2 Pb. That count leaves out Rb.", "No moments survive from a start with parallel spins.", "The band gap is indirect, from a point near k = (0.5, 0.39, −0.01) to the zone-boundary point k = (0.5, 0, −0.5). The least direct gap lies at a point near k = (0.53, 0.26, −0.14). Here k is in the reciprocal axes of the conventional cell."], "on_the_method": {"known_error": "On compounds with a large volume per atom in our tests, it missed measured formation enthalpies by 0.06 eV per atom and volumes by 1.7% on average. Its competing phases and elements may have used any of our builds. Put on one zero, their energies agreed within 0.13 meV per atom in nine of ten, but about one magnetic run in fifty ended in another state."}}, "run_times": {"relaxation_and_ground_state": ["The learned potential PET-MAD, first guess at the structure, which DFT may not use (14 atoms): 14 s on 4 vCPUs (AMD EPYC).", "r²SCAN+rVV10 single point, 2 runs (14 atoms): 12 s (3×3×3 k-mesh) and 20 s (24 k-points, spin-polarised) on 4 vCPUs (Intel Xeon).", "r²SCAN+rVV10 single point (14 atoms, 96 k-points): 8 s on 16 vCPUs (Intel Xeon).", "r²SCAN+rVV10 relaxation (14 atoms, 24 k-points, 7 steps): 12 s on 16 vCPUs (Intel Xeon).", "r²SCAN+rVV10 single point with band energies, 3 runs (14 atoms, 24 k-points): from 5 s (bands at 76 k-points) to 11 s (bands at 56 k-points) on 16 vCPUs, summing to 24 s.", "r²SCAN+rVV10+SOC single point with band energies, 2 runs (14 atoms, 3×3×3 k-mesh): 18 s (bands at 17 k-points) and 23 s (with a search for the band edges over many further k-points) on 16 vCPUs (Intel Xeon).", "Together these used 26 vCPU-minutes."]}}